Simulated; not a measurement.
{"formula": "BaPuPt2As2", "space_group": "P-3m1", "property": "relaxed structure and formation energy", "method": {"name": "r²SCAN", "program": "dft", "known_error": "On compounds of Pa to Cm in our tests, with or without rVV10, it missed over 50 measured formation enthalpies by 0.07 to 0.08 eV per atom and 147 volumes by 2.2% on average."}, "notes": ["A learned potential took the relaxation's first steps, and DFT finished it. No distortion of lower symmetry was looked for, except any that an order of spins or orbitals brings, so the crystal may be unstable against one.", "The values with spin–orbit coupling rest on a further run, with no atom moved and the spins started along c. All the others leave it out. With Pa to Cm we haven't tested the coupling's effect on the formation energy against measurement, and it can differ much between functionals and between programs.", "The hull is built from a list of measured and predicted phases of these elements, in the same method. Most of those were relaxed by a learned potential and then loosely by DFT, which in a few left the potential's cell as it was.", "In our tests the cohesive energies of 22 transition metals missed by 0.4 eV per atom on average, and a compound carries its elements' errors in proportion.", "In our tests the cohesive energies of Th to Cm missed by up to 1 eV per atom.", "The density takes Pu's mass number as 244.", "The states at the Fermi level are averaged over about 0.1 eV.", "Our list of phases has no other structure of this formula, so none was compared.", "A partly filled 5f shell has several states in r²SCAN, and a calculation can end in one that is up to 0.1 eV per atom above the lowest, with another gap and another ranking of the magnetic orders. In our tests, r²SCAN's volumes for metals with moments on plutonium ran from 6% too small to 10% too large.", "The moments on plutonium are the spins alone, without the orbital moment, which opposes the spin and is usually as large or larger. The real moments on plutonium, and their order, may be quite different, and in many such metals they vanish. With five 5f electrons plutonium's real moment is about 1 μB at most, and with six it is zero, so a larger spin here doesn't mean a larger real moment.", "Plutonium has no stable isotope, so this crystal is radioactive.", "DFT can miss strong correlation in the 5f bands of plutonium, so the real states at the Fermi level may be quite different.", "r²SCAN can give a metal moments that are too large, or that the real one lacks, and can choose the wrong order."], "caution": "Some of these results are doubtful; see the notes after them.", "values": {"formation_energy_eV_per_atom": -1.191, "energy_above_hull_meV_per_atom": 0, "cohesive_energy_eV_per_atom": 4.92, "band_gap_eV": 0.0, "states_at_fermi_level_per_eV_per_atom": 0.95, "unenhanced_sommerfeld_coefficient_mJ_per_K2_per_mol_of_atoms": 2.24, "density_g_per_cm3": 10.92, "volume_Å3_per_atom": 23.35, "magnetic_order": "antiferromagnetic", "kind_of_order_is_decided_in_this_method": true, "net_moment_μB_per_formula_unit": 0.0, "formation_energy_with_spin_orbit_eV_per_atom": -1.167, "band_gap_with_spin_orbit_eV": 0.0, "states_at_fermi_level_with_spin_orbit_per_eV_per_atom": 0.53, "dimensions_of_bonding": 3, "is_polar": false, "nearest_neighbours_Å": {"Pt–As": 2.5, "Pu–Pt": 3.13, "Ba–As": 3.45}, "neighbours": {"Ba": "6 As at 3.45 Å [BaAs₆ octahedron, angles 78 to 102°]", "Pu": "6 Pt at 3.13 Å and 6 As at 3.16 Å [PuAs₆ octahedron, angles 87 to 93°]", "Pt": "3 As at 2.50 Å and 3 Pu at 3.13 Å [PtAs₃ trigonal plane]", "As": "3 Pt at 2.50 Å, 3 Pu at 3.16 Å and 3 Ba at 3.45 Å"}, "shortest_distances_of_other_pairs_Å": {"Ba–Pt": 3.48}, "lowest_mixture_of_other_formulas": [{"formula": "BaPtAs", "space_group": "P2_13", "share_of_atoms": 0.5, "formation_energy_eV_per_atom": -1.157, "structure_is_from": "the Materials Project"}, {"formula": "PuPtAs", "space_group": "P6_3/mmc", "share_of_atoms": 0.5, "formation_energy_eV_per_atom": -1.205, "structure_is_from": "OQMD"}], "energy_above_that_mixture_meV_per_atom": -10}, "structure": {"cell": {"a": 4.334, "c": 8.612}, "sites": [["Ba", "1a", 0, 0, 0], ["Pu", "1b", 0, 0, 0.5], ["Pt", "2d", "1/3", "2/3", 0.2815], ["As", "2d", "1/3", "2/3", 0.7241]], "relaxed_in": "r²SCAN", "before_relaxation": {"source": "a calculated one from the Alexandria database", "space_group": "P-3m1", "cell": {"a": 4.358, "c": 8.622}, "sites": [["Ba", "1a", 0, 0, 0], ["Pu", "1b", 0, 0, 0.5], ["Pt", "2d", "1/3", "2/3", 0.2802], ["As", "2d", "1/3", "2/3", 0.7173]]}}, "notes_on_the_results": {"notes": ["Through its 6 As, Ba shares faces with 2 Pu, edges with 6 Ba and 6 Pt, and corners with 12 Pu and 6 Pt. Through its 6 As, Pu shares faces with 2 Ba, edges with 6 Pu and 6 Pt, and corners with 12 Ba and 6 Pt. Through its 3 As, Pt shares edges with 3 Ba and 3 Pu, and corners with 3 Ba, 3 Pu and 6 Pt (Pt–As–Pt 120°).", "The formation energy is relative to bcc Ba, distorted δ-Pu (not its usual form, antiferromagnetic in r²SCAN, unlike the real metal), fcc Pt and black As (not its usual form).", "Spin–orbit coupling's change in the states at the Fermi level is so large that it may come from a sharp peak in the density of states, and is then unreliable."]}, "run_times": {"relaxation_and_ground_state": ["The learned potential PET-OMat, first guess at the structure, which DFT may not use (6 atoms): 11 s on 4 vCPUs (AMD EPYC).", "r²SCAN single point, 6 runs (spin-polarised): from 30 s (6 atoms, 81 k-points) to 2.0 min (6 atoms, 882 k-points) on 4 vCPUs (Intel Xeon), summing to 7.1 min.", "r²SCAN single point, 5 runs (12 atoms, spin-polarised): from 28 s (128 k-points, light settings) to 5.5 min (405 k-points) on 16 vCPUs (Intel Xeon), summing to 11 min.", "r²SCAN relaxation, 4 runs (spin-polarised): from 73 s (6 atoms, 375 k-points, 8 steps) to 4.1 min (12 atoms, 432 k-points, 4 steps) on 16 vCPUs (Intel Xeon), summing to 9.3 min.", "r²SCAN relaxation (12 atoms, 405 k-points, spin-polarised, 3 steps): 5.3 min on 32 vCPUs (Intel Xeon).", "r²SCAN single point with band energies (12 atoms, 432 k-points, bands at 241 k-points, spin-polarised): 4.0 min on 16 vCPUs (Intel Xeon).", "r²SCAN single point with density of states (12 atoms, 80 k-points, 640-point k-mesh for the density of states, spin-polarised): 56 s on 16 vCPUs (Intel Xeon).", "r²SCAN+SOC single point with density of states (12 atoms, 80 k-points, 640-point k-mesh for the density of states): 12 min on 16 vCPUs (Intel Xeon).", "Together these used 13 vCPU-hours."]}}